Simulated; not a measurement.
{"formula": "Sc4Rh2CuGa", "space_group": "R-3m", "property": "orbital make-up of the electronic states", "method": {"name": "r²SCAN, with Löwdin's projections of the states", "program": "our DFT code", "known_error": "In our tests on 61 crystals, our DFT code and VASP agreed within 0.05 eV on a centre and 1 point on a share nine times in ten, but another choice of orbitals often changes a share by 10 to 60% of itself, and typically moves a centre by 0.1 eV, or by 0.3 for an early metal's d and 0.7 for a metal's p."}, "notes": ["Our DFT code projects the states on free atoms' orbitals, made orthogonal by Löwdin's method, and our own script averages over energy, so counts and shares are approximate.", "A shell's centre is the mean energy of the middle 80% of its filled states, over all its element's atoms, and its marks are the means around their 10% and 90% points. Its count includes its share of the bonds, so a formally empty shell has one too.", "Energies are from the Fermi level, and states are counted down to −12 eV, or −17 for Sc 3d, Ga 4s and Ga 4p. A shell may have gaps between its marks, so its centre is a mean and needn't be a level. Weight in a distant band can pull a mark far out, and the centre too.", "Densities of states are of both spins, and are converged to about 5%, except beside narrow peaks and in dips. Those at the Fermi level are averaged over about 0.1 eV, so beside a steep edge they take in its tail.", "The rest of the states lies in shells that aren't named, such as most elements' outer s, or in no orbital, as between the atoms. Most metals' empty p shells aren't projected on, so their neighbours' counts and shares take in part of that weight.", "The d shell of Sc is wide enough to take in part of the neighbours' states, so its weight in the filled states and at the Fermi level can be too high."], "structure": {"cell": {"a": 4.598, "c": 22.569}, "sites": [["Sc", "6c", 0, 0, 0.1223], ["Sc", "6c", 0, 0, 0.3727], ["Rh", "6c", 0, 0, 0.2496], ["Cu", "3a", 0, 0, 0], ["Ga", "3b", 0, 0, 0.5]], "relaxed_in": "r²SCAN", "starting_structure": "a calculated one from the Alexandria database"}, "values": {"filled_shells": {"Sc 3d": {"electrons_per_atom": 1.8, "centre_eV": -2.23, "lower_mark_eV": -4.3, "upper_mark_eV": -0.4}, "Rh 4d": {"electrons_per_atom": 8.4, "centre_eV": -2.74, "lower_mark_eV": -3.7, "upper_mark_eV": -1.7}, "Cu 3d": {"electrons_per_atom": 9.7, "centre_eV": -3.37, "lower_mark_eV": -3.8, "upper_mark_eV": -2.5}, "Ga 4s": {"electrons_per_atom": 1.3, "centre_eV": -6.71, "lower_mark_eV": -7.8, "upper_mark_eV": -2.2}, "Ga 4p": {"electrons_per_atom": 2.7, "centre_eV": -2.46, "lower_mark_eV": -4.3, "upper_mark_eV": -0.4}}, "states_at_the_fermi_level_per_eV_per_atom": 0.51, "mean_states_per_eV_per_atom_in_ranges_from_the_fermi_level": {"−1.5 to 0 eV": 0.51, "−0.3 to 0 eV": 0.49, "0 to 0.3 eV": 0.52, "0 to 1.5 eV": 0.89}, "shares_at_the_fermi_level_percent": {"Sc 3d": 52, "Rh 4d": 17, "Ga 4p": 10, "Cu 3d": 3, "Ga 4s": 1, "the rest": 17}, "states_at_the_fermi_level_per_eV_per_atom_of_its_element": {"Sc 3d": 0.52, "Rh 4d": 0.35, "Cu 3d": 0.12, "Ga 4s": 0.038, "Ga 4p": 0.4}}, "ground_state": {"method": "r²SCAN", "program": "our DFT code", "energy_above_hull_meV_per_atom": 46, "magnetic_order": "none"}, "notes_on_the_results": {"notes": ["Within 1.5 eV of the Fermi level the density of states, per eV and atom and averaged over about 0.1 eV, is highest (1.77) at the upper end of that range. Within 1.5 eV of the Fermi level it is lowest (0.27) at −1.45 eV."]}, "run_times": {"this_property": ["Our DFT code, r²SCAN single point with density of states (8 atoms, 9×9×9 k-mesh, 17×17×17 k-mesh for the density of states): 26 s on 16 vCPUs (AMD EPYC)."]}}